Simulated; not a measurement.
{"formula": "Ag2ZnGeS4", "space_group": "I-4", "property": "surface energy and band edges", "of": {"face": "(1 1 0)", "terminations": ["S, with AgGe at 0.12 Å beneath it as cut", "S, with AgZn at 0.20 Å beneath it as cut"]}, "method": {"name": "r²SCAN on a slab", "program": "dft"}, "notes": ["The cut breaks 4.7 Ag–S (2.54 to 2.57 Å), 2.4 Ge–S (2.23 Å) and 2.4 Zn–S (2.33 Å) bonds per nm², for the two new faces together.", "The slab's two sides differ, so its energy and stress are their means, and any pair of numbers is in the order of the terminations.", "The slab is bare and stoichiometric. A learned potential (PET-OMat) chose its cut.", "The remaining notes are on the crystal's structure and ground state.", "r²SCAN puts Cu's and Ag's filled d levels too high, so such a compound's gap is typically 0.6 to 1.1 eV too narrow, and can close."], "caution": "Some of these results are doubtful; see the notes after them.", "values": {"mean_surface_energy_J_per_m2": null, "ionisation_energy_eV": null, "electron_affinity_eV": null}, "structure": {"cell": {"a": 5.743, "c": 10.414}, "sites": [["Ag", "2a", 0, 0, 0], ["Ag", "2c", 0, 0.5, 0.25], ["Zn", "2b", 0, 0, 0.5], ["Ge", "2d", 0, 0.5, 0.75], ["S", "8g", 0.2101, 0.2598, 0.6275]], "relaxed_in": "r²SCAN", "starting_structure": "a calculated one from the Materials Project", "slab": {"atoms": 40, "thickness_A": 20.3, "surface_cell": {"a": 6.6, "b": 6.6, "gamma": 104.1}}}, "ground_state": {"method": "r²SCAN", "program": "dft", "energy_above_hull_meV_per_atom": 0, "magnetic_order": "none"}, "notes_on_the_results": {"notes": ["As cut, the slab has an electric field inside, from a polar cut or from charge that passes between its sides, and it wasn't relaxed. Another termination of this face needn't have one. Such a field tilts a slab's levels, and makes its energy depend on its thickness. So its figures are unreliable, and none is given as a value."], "on_the_method": {"known_error": "None applies, since it gives no value."}}, "run_times": {"this_property": ["The learned potential PET-OMat, first guess at the structure, which DFT may not use (8 atoms): 10 s on 4 vCPUs (AMD EPYC).", "The learned potential PET-OMat, screening and relaxations of candidate slabs, 5 runs (at most 128 atoms): from 43 s (1 face) to 7.5 min (14 faces) on 16 vCPUs, summing to 13 min.", "r²SCAN single point, 27 runs: from 16 s (48 atoms, 4 k-points, cell with vacuum) to 8.3 min (96 atoms, 35 k-points, cell with vacuum) on 16 vCPUs, summing to 42 min.", "r²SCAN single point, 10 runs: from 9 s (8 atoms, 96 k-points) to 28 s (32 atoms, 4 k-points, cell with vacuum) on 4 vCPUs (AMD EPYC), summing to 2.3 min.", "r²SCAN relaxation in a fixed cell, 4 runs (cell with vacuum): from 34 s (32 atoms, 6 k-points, 7 steps) to 92 s (80 atoms, 4 k-points, 7 steps) on 16 vCPUs (AMD EPYC), summing to 3.4 min.", "r²SCAN single point with band energies, 2 runs (cell with vacuum): 96 s (48 atoms, 12 k-points, bands at 20 k-points) and 1.9 min (80 atoms, 6 k-points, bands at 14 k-points) on 16 vCPUs (AMD EPYC).", "r²SCAN single point with band energies, 2 runs (8 atoms, bands at 1 k-point): 6 s (4×4×4 k-mesh) and 8 s (5×5×5 k-mesh) on 4 vCPUs (AMD EPYC).", "HSE06 single point with band energies (8 atoms, 5×5×5 k-mesh, bands at 2 k-points): 30 s on 16 vCPUs (AMD EPYC).", "HSE06 single point, 2 runs (4 k-points, cell with vacuum): 7.1 min (32 atoms) and 60 min (48 atoms) on 16 vCPUs.", "Together these used 35 vCPU-hours.", "These runs were for 9 cuts of its faces together."]}}